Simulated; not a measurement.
{"material": "amorphous Ge₂₉As₂₆Se₃₀Te₁₅", "family": "selector and phase-change alloys", "design": {"base": "Se", "second": "Te", "second_percent": 15, "third": "Ge", "third_percent": 29, "fourth": "As", "fourth_percent": 26}, "nominal_atomic_percent": {"As": 26.0, "Ge": 29.0, "Se": 30.0, "Te": 15.0}, "method": "One cell of this glass, which learned potentials quenched from the melt and DFT then relaxed. One cell's values scatter about the glass's. The melts were cooled under a load, which was chosen to bring six trial glasses near their measured densities. So fast a quench leaves more disorder than a real glass has, and the composition may really crystallise or unmix. The cells were relaxed in r²SCAN+rVV10 at one k-point, without spin, first by VASP and then more tightly by our DFT code, which moved this cell's atoms by up to 0.35 Å. The density, the neighbours, the spectrum and HSE06's levels are our DFT code's, of the cells as it left them. The moduli, the formation energy and any dielectric constant are VASP's, of the cells as VASP had left them. A cell counts as relaxed if no force is over 0.15 eV/Å. A learned potential proposes how the ions follow a strain or a field, and directions in which it slides are pinned. That can leave one cell's modulus a fifth too high. The moduli are Voigt's averages, an upper bound. Neighbours are counted within 0.4 Å of the sum of their covalent radii but not across four-membered rings, and their means are over the atoms. The mean bond length averages each kind of bond's median. The formation energy is from the elements' crystals and molecules, whose runs had their own cutoff and k-meshes, with no correction. The electrons' responses are plain r²SCAN's. The spectrum is our DFT code's, of independent electrons on a 2×2×2 mesh, with the empty bands raised by HSE06's shift. Tauc's line is fitted where α is 100,000 to 400,000 per cm. The index is at 1550 nm, from that spectrum alone. The index leaves out the defects' absorption, below the Tauc gap or under 0.25 eV in r²SCAN. From that cut up to the foot of the range of Tauc's fit, or to 0.2 eV above the cut if that is higher, ε₂ is capped by a curve of Tauc's form, (1 − cut/E)², which is scaled to meet the spectrum there, so that ε₂ falls to zero with no step. That shape is a choice. The cut, and the share of ε₂ that the cap keeps, are the whole glass's. A nearly gapless cell's index can be a fifth from the others'. In plain r²SCAN this cell's gap is 0.62 eV at Γ, but 0.48 eV on the spectrum's mesh, so a gap at Γ overstates its band gap.", "check_against_measurements": {"summary": "Against measurements on chalcogenide films and glasses, this method's mean error, and its root-mean-square error in a change, were: density 3% low and 4% (32 cases, and 1 with no value); Young's modulus 14% low and 20% (32 cases); index 7% high and 11% (18 cases); dielectric constant κ 4% high and 24% (8 cases, and 2 with no value); Tauc gap 22% low and 29% (27 cases). Over amorphous materials of all sorts, they were 1% high and 2% for 50 bond lengths, and 1% high and 13% for 53 coordination numbers. Between like materials the Tauc gap did no better than predicting no change. There were too few cases to judge dielectric constant κ. No formation energy or thermal conductivity was compared. The check didn't have the cap on the spectrum, or our DFT code's relaxation, spectra and levels, so the errors with those are untested.", "properties": {"density": {"bar": "met", "least_change_taken_as_resolved": "10%"}, "Young's modulus": {"bar": "missed, with an error in a change of 20%, against a bar of 13% and 44% for predicting no change", "least_change_taken_as_resolved": "22%"}, "refractive index": {"bar": "missed, with an error in a change of 11%, against a bar of 3.5% and 22% for predicting no change", "least_change_taken_as_resolved": "13%"}, "mean bond length": {"bar": "missed, with an error in a change of 2.7% among films, against a bar of 2% and 22% for predicting no change", "least_change_taken_as_resolved": "4%"}, "mean coordination number": {"bar": "missed, with an error in a change of 13% (15% among films), against a bar of 10% and 69% for predicting no change", "least_change_taken_as_resolved": "17%"}}, "failed": {"Tauc gap, between like materials": "an error in a change of 29%, against a bar of 9% and 24% for predicting no change"}}, "atoms_in_the_cell": {"As": 26, "Ge": 29, "Se": 30, "Te": 15}, "density_g_per_cm3": 4.735, "youngs_modulus_gpa": null, "mean_coordination": 2.86, "mean_bond_length_angstrom": 2.494, "formation_energy_ev_per_atom": -0.041, "static_dielectric_constant": 14.751, "refractive_index": 3.267, "tauc_gap_ev": 0.971, "bulk_modulus_gpa": null, "shear_modulus_gpa": null, "electronic_dielectric_constant": 9.84, "hse06_gap_between_levels_at_gamma_ev": 0.941, "failures": [], "structure_from_the_learned_potential": {"cubic_cell_side_angstrom": 14.265, "positions_angstrom": {"As": [[8.307, 1.785, 7.081], [13.9, 5.456, 8.124], [9.386, 3.098, 12.362], [7.794, 10.387, 12.611], [11.68, 13.599, 11.048], [7.135, 9.166, 5.6], [8.386, 12.298, 6.599], [6.186, 3.372, 13.74], [1.2, 5.97, 6.303], [0.263, 8.045, 5.265], [5.876, 13.517, 8.548], [5.541, 1.522, 9.622], [3.555, 13.685, 13.984], [1.042, 2.014, 4.423], [5.331, 14.031, 1.425], [13.775, 7.57, 9.422], [9.927, 3.304, 0.528], [6.85, 14.2, 6.407], [12.231, 9.054, 8.078], [7.993, 1.736, 9.512], [7.825, 4.591, 0.982], [7.917, 13.564, 9.978], [12.121, 8.146, 5.796], [9.763, 12.754, 8.565], [13.837, 7.397, 2.93], [4.368, 6.403, 12.062]], "Ge": [[0.176, 4.343, 4.748], [12.659, 13.2, 13.274], [10.462, 8.614, 12.728], [10.305, 10.574, 1.207], [11.534, 0.118, 2.001], [1.367, 11.167, 10.399], [5.756, 6.705, 8.432], [9.753, 12.985, 4.71], [2.444, 1.921, 6.404], [10.308, 7.729, 8.95], [14.068, 1.0, 13.825], [4.687, 3.831, 11.368], [4.419, 10.13, 3.398], [11.334, 1.767, 11.424], [13.739, 1.471, 8.292], [2.914, 12.087, 3.057], [13.799, 13.806, 9.82], [13.842, 10.789, 13.407], [5.152, 3.37, 8.007], [2.298, 1.571, 13.945], [5.183, 2.232, 1.417], [0.921, 13.09, 6.349], [10.438, 0.527, 7.289], [7.908, 9.987, 3.424], [3.382, 8.506, 10.903], [13.799, 4.424, 0.22], [2.037, 7.889, 14.167], [6.957, 9.043, 10.711], [12.045, 5.907, 6.637]], "Se": [[13.242, 1.751, 1.735], [2.899, 2.88, 1.599], [6.155, 9.975, 1.784], [12.058, 4.247, 4.902], [13.324, 10.495, 11.042], [1.817, 12.604, 0.998], [1.257, 11.433, 4.672], [9.884, 5.825, 7.57], [1.162, 8.944, 1.903], [8.361, 12.293, 2.935], [10.254, 0.908, 3.82], [3.065, 13.926, 6.842], [8.393, 8.478, 13.951], [4.251, 13.957, 3.58], [6.592, 6.667, 11.107], [13.381, 2.751, 12.247], [14.085, 11.974, 8.19], [2.53, 2.886, 11.949], [9.982, 10.685, 11.654], [7.062, 4.698, 7.863], [1.395, 13.668, 11.199], [2.577, 9.822, 12.749], [8.277, 9.013, 8.734], [12.154, 9.047, 0.075], [10.519, 13.953, 14.196], [4.957, 10.01, 9.869], [4.416, 3.02, 5.775], [9.89, 8.84, 2.936], [0.821, 5.368, 2.633], [1.463, 2.704, 8.447]], "Te": [[4.438, 6.927, 0.393], [11.343, 5.513, 0.498], [11.942, 11.647, 5.049], [5.136, 10.768, 5.802], [3.613, 7.656, 3.658], [1.884, 8.489, 8.709], [10.777, 6.537, 11.226], [3.519, 5.111, 9.032], [13.358, 0.757, 5.724], [7.596, 1.304, 13.061], [0.504, 6.409, 12.791], [12.563, 11.934, 2.411], [6.015, 6.903, 4.877], [11.486, 2.675, 8.871], [6.806, 3.358, 3.095]]}}, "structure_relaxed_by_dft": {"cubic_cell_side_angstrom": 14.299, "positions_angstrom": {"As": [[8.332, 1.939, 7.167], [13.807, 5.55, 8.144], [9.367, 3.001, 12.464], [7.867, 10.566, 12.447], [11.771, 13.662, 11.095], [7.265, 9.286, 5.518], [8.423, 12.48, 6.547], [6.263, 3.179, 13.894], [1.136, 5.982, 6.386], [0.241, 8.033, 5.239], [5.924, 13.604, 8.423], [5.538, 1.43, 9.768], [3.624, 13.653, 14.146], [1.098, 1.963, 4.521], [5.334, 13.999, 1.649], [13.75, 7.753, 9.286], [9.989, 3.254, 0.566], [6.924, 0.117, 6.335], [12.113, 9.09, 7.944], [7.99, 1.752, 9.589], [7.863, 4.528, 1.012], [7.945, 13.59, 9.883], [12.122, 8.126, 5.688], [9.859, 12.938, 8.46], [13.893, 7.28, 2.882], [4.368, 6.277, 12.338]], "Ge": [[0.214, 4.293, 4.808], [12.851, 13.17, 13.262], [10.514, 8.65, 12.598], [10.352, 10.579, 1.042], [11.673, 0.076, 1.953], [1.355, 11.148, 10.202], [5.596, 6.749, 8.707], [9.78, 13.015, 4.618], [2.453, 1.922, 6.534], [10.195, 7.756, 8.835], [14.22, 0.95, 13.828], [4.875, 3.885, 11.612], [4.41, 10.174, 3.437], [11.401, 1.77, 11.536], [13.764, 1.577, 8.361], [2.851, 12.088, 3.165], [13.874, 13.945, 9.889], [14.026, 10.677, 13.345], [5.068, 3.401, 8.304], [2.395, 1.541, 14.056], [5.238, 2.176, 1.595], [0.888, 13.133, 6.433], [10.471, 0.722, 7.296], [7.904, 10.076, 3.277], [3.268, 8.332, 10.636], [13.856, 4.452, 0.077], [2.124, 7.835, 14.205], [6.785, 9.188, 10.698], [11.989, 5.885, 6.564]], "Se": [[13.36, 1.712, 1.708], [2.96, 2.849, 1.7], [6.046, 10.026, 1.731], [12.114, 4.101, 4.967], [13.406, 10.429, 10.995], [1.857, 12.537, 1.037], [1.268, 11.391, 4.854], [9.781, 5.873, 7.402], [1.134, 8.887, 1.899], [8.416, 12.377, 2.81], [10.36, 0.883, 3.743], [2.991, 13.956, 7.092], [8.443, 8.662, 13.824], [4.131, 13.991, 3.733], [6.534, 6.831, 11.269], [13.499, 2.75, 12.268], [14.007, 12.069, 8.265], [2.676, 2.872, 12.114], [10.057, 10.674, 11.426], [6.961, 4.755, 8.156], [1.411, 13.719, 11.251], [2.708, 9.656, 12.739], [8.075, 8.904, 8.673], [12.197, 9.029, 14.245], [10.671, 13.928, 14.186], [4.842, 10.177, 9.865], [4.433, 3.046, 6.014], [9.856, 8.876, 2.778], [0.919, 5.275, 2.714], [1.438, 2.845, 8.484]], "Te": [[4.418, 6.694, 0.598], [11.352, 5.493, 0.331], [11.944, 11.656, 4.998], [5.264, 10.853, 5.805], [3.585, 7.746, 3.867], [1.6, 8.845, 8.269], [10.76, 6.553, 11.108], [3.433, 5.139, 9.342], [13.374, 0.754, 5.8], [7.731, 1.111, 13.285], [0.434, 6.522, 12.773], [12.631, 11.905, 2.372], [6.159, 7.028, 4.715], [11.483, 2.744, 8.981], [6.889, 3.374, 3.206]]}}, "structure_as_vasp_had_left_it": {"cubic_cell_side_angstrom": 14.303, "positions_angstrom": {"As": [[8.329, 1.927, 7.147], [13.795, 5.506, 8.1], [9.364, 3.032, 12.45], [7.908, 10.521, 12.487], [11.759, 13.655, 11.097], [7.268, 9.304, 5.533], [8.41, 12.47, 6.552], [6.258, 3.263, 13.883], [1.134, 5.943, 6.354], [0.271, 8.027, 5.239], [5.904, 13.61, 8.438], [5.512, 1.455, 9.739], [3.595, 13.671, 14.131], [1.076, 1.945, 4.498], [5.342, 14.029, 1.602], [13.778, 7.714, 9.246], [9.995, 3.266, 0.554], [6.903, 0.101, 6.342], [12.118, 9.077, 7.965], [7.973, 1.778, 9.572], [7.878, 4.552, 1.038], [7.923, 13.619, 9.907], [12.154, 8.159, 5.686], [9.827, 12.924, 8.488], [13.849, 7.263, 2.869], [4.427, 6.384, 12.331]], "Ge": [[0.187, 4.275, 4.768], [12.846, 13.17, 13.267], [10.569, 8.618, 12.61], [10.373, 10.575, 1.041], [11.648, 0.096, 1.94], [1.366, 11.066, 10.051], [5.674, 6.778, 8.689], [9.782, 13.042, 4.632], [2.435, 1.927, 6.516], [10.209, 7.736, 8.83], [14.2, 0.965, 13.813], [4.767, 3.948, 11.55], [4.411, 10.178, 3.422], [11.386, 1.765, 11.53], [13.768, 1.56, 8.378], [2.861, 12.114, 3.157], [13.881, 13.926, 9.909], [14.102, 10.694, 13.338], [5.053, 3.435, 8.269], [2.372, 1.564, 14.038], [5.237, 2.21, 1.565], [0.884, 13.134, 6.418], [10.464, 0.692, 7.304], [7.92, 10.1, 3.293], [3.096, 8.346, 10.941], [13.876, 4.458, 0.104], [2.156, 7.845, 0.025], [6.827, 9.122, 10.751], [11.99, 5.895, 6.519]], "Se": [[13.339, 1.734, 1.69], [2.944, 2.856, 1.69], [6.069, 10.052, 1.734], [12.086, 4.119, 4.907], [13.482, 10.343, 10.996], [1.811, 12.638, 1.075], [1.276, 11.391, 4.838], [9.782, 5.875, 7.371], [1.145, 8.868, 1.99], [8.424, 12.401, 2.815], [10.35, 0.908, 3.742], [2.997, 13.959, 7.054], [8.502, 8.614, 13.854], [4.185, 13.997, 3.716], [6.617, 6.762, 11.3], [13.477, 2.757, 12.25], [13.994, 12.061, 8.251], [2.596, 2.922, 12.102], [10.086, 10.641, 11.437], [6.979, 4.742, 8.117], [1.412, 13.651, 11.264], [2.79, 9.732, 13.02], [8.086, 8.882, 8.694], [12.249, 9.039, 14.254], [10.645, 13.935, 14.178], [4.808, 9.966, 9.956], [4.406, 3.075, 5.986], [9.877, 8.896, 2.811], [0.896, 5.274, 2.674], [1.458, 2.812, 8.505]], "Te": [[4.481, 6.717, 0.63], [11.365, 5.512, 0.378], [11.945, 11.672, 4.999], [5.236, 10.84, 5.813], [3.606, 7.728, 3.839], [1.528, 8.817, 8.098], [10.794, 6.526, 11.104], [3.422, 5.202, 9.304], [13.359, 0.749, 5.804], [7.703, 1.168, 13.277], [0.514, 6.555, 12.823], [12.634, 11.934, 2.366], [6.187, 7.028, 4.741], [11.474, 2.734, 8.971], [6.888, 3.367, 3.213]]}}, "notes_on_the_results": {"why_null": "Values of youngs_modulus_gpa, bulk_modulus_gpa and shear_modulus_gpa that aren't known to be sound are left out."}, "run_times": ["melt and quench on a learned NEP in LAMMPS, and an anneal on PET-MAD-S 1.6, 6 runs (100 atoms): 1,023 to 1,179 s each on 4 vCPUs (AMD EPYC).", "r²SCAN+rVV10 relaxation in our DFT code, 6 runs (100 atoms): 71 to 531 s each on 8 vCPUs (AMD EPYC, Intel Xeon).", "r²SCAN optical spectrum and HSE06 levels in our DFT code, 6 runs (100 atoms): 107 to 192 s each on 16 vCPUs (AMD EPYC, Intel Xeon)."]}